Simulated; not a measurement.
{"formula": "HfVO4", "space_group": "I4_1md", "property": "band gap", "method": {"name": "HSE06, without phonons or spin–orbit coupling, but for the values that name the coupling", "program": "dft", "known_error": "In our tests on seven magnetic oxides of Ti or V, HSE06's gap was 0.9 to 2.2 eV wider than the measured one."}, "notes": ["HSE06 can hold up moments and open a false gap in a compound that is really a metal, as many with one d electron or a mixed valence are.", "That is with the moments along c, and is only an estimate, since a magnet's band edges may be other states in the two methods.", "Coordinates of k are in the reciprocal axes of the conventional cell.", "The remaining notes are on the crystal's structure and ground state.", "r²SCAN+U can choose the wrong magnetic order, or give one to a crystal that really has none.", "A U can give moments to a compound with one d electron that really has none, as it does the metal SrVO₃, and VO₂, whose ions really pair."], "values": {"band_gap_eV": 2.46, "gap_type": "direct", "valence_top_at": "zone-boundary point k = (0.5, 0, 0.5)", "conduction_bottom_at": "zone-boundary point k = (0.5, 0, 0.5)", "least_direct_gap_eV": 2.46, "band_gap_with_spin_orbit_eV": 2.46, "sizes_of_the_largest_moments_within_atomic_spheres_μB": {"V": 0.81}}, "structure": {"cell": {"a": 6.593, "c": 6.208}, "sites": [["Hf", "4a", 0, 0, 0], ["V", "4a", 0, 0, 0.4952], ["O", "8b", 0, 0.1908, 0.2673], ["O", "8b", 0, 0.2122, 0.7525]], "relaxed_in": "r²SCAN+U (U = 1 eV on V)", "starting_structure": "a calculated one from the Alexandria database"}, "ground_state": {"method": "r²SCAN+U", "program": "dft", "energy_above_hull_meV_per_atom": 84, "band_gap_eV": 0.96, "band_gap_with_spin_orbit_eV": 0.96, "magnetic_order": "ferromagnetic"}, "notes_on_the_results": {"notes": ["Both edges belong to the majority spin.", "Spin–orbit coupling doesn't change the gap in r²SCAN+U on this structure, and so is taken not to change HSE06's.", "The remaining notes are on the crystal's structure and ground state.", "Another structure of this formula, one from Alexandria in space group C2/m, lies 36 meV per atom below the crystal."]}, "run_times": {"this_property": ["HSE06 single point with band energies (12 atoms, 4×4×4 k-mesh, bands at 1 k-point, spin-polarised): 23 s on 16 vCPUs (AMD EPYC)."]}}